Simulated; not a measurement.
{"formula": "FeSi4P4", "space_group": "P1", "property": "doping limits", "method": {"name": "r²SCAN supercells of the charged native defects, at one k-point, corrected for their size, and set against HSE06's band edges", "program": "VASP 6.6.1, with our DFT code for the band edges and the permittivity, and pydefect 0.10.1 for the correction", "known_error": "Where two crystals' limits differed by 0.75 eV or more, the one with the lower value had reached the higher measured carrier density in 26 of 26 p-type pairs, mostly against three oxides, and 36 of 47 n-type ones, and in wide gaps the limits can be too hopeful by 0.7 eV or more."}, "notes": ["A limit is the Fermi level at which the first of these native defects costs nothing, and says nothing of whether a dopant dissolves or is shallow.", "The remaining notes are on the crystal's structure and ground state.", "The gap in r²SCAN is typically 20 to 30% too narrow, by our tests."], "values": {"host_band_gap_eV": 1.87, "p_type_limit_above_valence_band_eV": 0.52, "n_type_limit_below_conduction_band_eV": -0.38, "growth_for_these_limits": "the best for each doping"}, "structure": {"cell": {"a": 4.873, "b": 5.545, "c": 6.06, "alpha": 85.34, "beta": 68.37, "gamma": 70.39}, "sites": [["Fe", "1a", 0, 0, 0], ["Si", "1a", 0.2385, 0.3382, 0.431], ["Si", "1a", 0.3458, 0.5999, 0.8853], ["Si", "1a", 0.681, 0.7771, 0.2165], ["Si", "1a", 0.8473, 0.9715, 0.6973], ["P", "1a", 0.1568, 0.0112, 0.3092], ["P", "1a", 0.3296, 0.2194, 0.7686], ["P", "1a", 0.6341, 0.3998, 0.1177], ["P", "1a", 0.7637, 0.6423, 0.5646]], "relaxed_in": "r²SCAN", "starting_structure": "a calculated one from the Materials Project"}, "ground_state": {"method": "r²SCAN", "program": "our DFT code", "energy_above_hull_meV_per_atom": 0, "magnetic_order": "none"}, "notes_on_the_results": {"notes": ["The limits are from vacancies of Fe, Si and P; interstitial Fe, Si and P; the antisites Fe on Si, Fe on P, Si on Fe, Si on P, P on Fe and P on Si. Of the sites of Si and P, only three each were calculated. Net charges are in brackets, with any spin. The elements' usual charges are no guide here, so each is taken with its electrons paired at growing charges of both signs, up to one that is too great for it, and beyond 4 only as far as its ions' full charges lead. Unpaired electrons are tried where one of those states has a level for them. A listed state needn't be the defect's stable one anywhere in the gap, and at a high charge may include carriers that the host traps beside it. High spins are tried on an added Fe atom, but seldom on those around a defect. A defect that rebuilds its bonds in a way that wasn't calculated may cost less, which would make a limit too hopeful. The supercell has 63 atoms, and its images lie 9.5 Å apart. There, at one mean-value k-point, away from Γ, VASP relaxed 294 defect structures with PBEsol, and then, with r²SCAN, each defect's best at each charge that it held. A relaxation stops, often at its first step in the second functional, once it is predicted to gain under 4 meV more in the first or 8 meV in the second, and that gain is counted. One that runs out of steps may have up to 50 meV left. The size correction (after Kumagai and Oba) uses a static permittivity of 16.7 to 20.0 by axis.", "Aligned by the mean electrostatic potential, HSE06's valence-band top lies 0.57 eV below r²SCAN's, and its conduction-band bottom 0.01 eV above r²SCAN's, whose gap is 1.29 eV with the supercell's settings. HSE06 may make the gap of a non-magnetic compound of Fe far too wide, as it does that of pyrite, FeS₂, by over 1 eV, and the limits then too deep. The chemical potentials are bounded by the crystal's competing phases, calculated in our DFT code with r²SCAN at 0 K. Any lower form of its own formula is ignored.", "p-type limit: 0.52 eV, counted from the valence-band top into the gap. With the Fermi level there, P on Si (+) costs nothing. This is in the growth that favours p-type doping most, with chemical potentials, counted from the elements at 0 K, of −0.85 eV for Fe, 0.00 eV for Si and −0.38 eV for P, in equilibrium with elemental Si and solid FeSi₂ from the Materials Project.", "In that growth, with the Fermi level at the valence-band top, the formation energies, in the order in which the donors would pin it, are −0.52 eV for P on Si (+), −0.54 eV for Si on Fe (2+), 0.95 eV for interstitial Si (3+, spin 1/2), 1.11 eV for interstitial Fe (3+, spin 3/2), 1.27 eV for P on Fe (3+), 1.79 eV for interstitial Si (4+), 1.08 eV for P on Fe (2+, spin 1/2), 1.94 eV for interstitial P (3+), 1.36 eV for interstitial Fe (2+, spin 1), 2.51 eV for Fe on P (3+), 1.75 eV for interstitial Si (2+), 1.91 eV for Fe on P (2+, spin 1/2), 4.21 eV for interstitial Fe (4+), 2.24 eV for Fe on Si (2+, spin 1), 1.17 eV for P on Fe (+), 2.65 eV for interstitial P (2+, spin 1/2), 2.92 eV for the Fe vacancy (2+), 1.68 eV for the P vacancy (+), 1.74 eV for interstitial Fe (+, spin 3/2), 1.81 eV for Si on P (+), 4.13 eV for the Si vacancy (2+), 2.14 eV for Fe on Si (+, spin 1/2), 2.16 eV for Fe on P (+, spin 1), 2.80 eV for the Fe vacancy (+, spin 1/2), 2.94 eV for the Si vacancy (+, spin 1/2), 3.35 eV for interstitial Si (+, spin 1/2) and 3.46 eV for interstitial P (+). Where a defect costs more at a greater charge, by these energies it never takes that charge with the Fermi level in the gap. P on Si (+) has 3 P at 2.20 to 2.30 Å and 1 Fe at 2.22 Å, where Si had 1 Fe at 2.25 Å and 3 P at 2.26 to 2.32 Å.", "n-type limit: −0.38 eV, counted from the conduction-band bottom into the gap, and so inside the band. Only with the Fermi level there would Si on P (−) cost nothing. This is in the growth that favours n-type doping most, with chemical potentials, counted from the elements at 0 K, of −0.93 eV for Fe, −0.15 eV for Si and −0.21 eV for P, in equilibrium with solid SiP from the Materials Project and solid FeP₄ from the Materials Project.", "In that growth, with the Fermi level at the conduction-band bottom, the formation energies, in the order in which the acceptors would pin it, are 0.38 eV for Si on P (−), 1.71 eV for the Si vacancy (4−), 1.52 eV for the Si vacancy (3−, spin 1/2), 1.57 eV for Fe on Si (3−, spin 3/2), 2.37 eV for Fe on Si (4−, spin 1), 1.32 eV for Fe on Si (2−, spin 2), 3.35 eV for Fe on Si (5−, spin 1/2), 2.10 eV for the P vacancy (3−), 1.71 eV for the Si vacancy (2−, spin 1), 1.85 eV for the P vacancy (2−, spin 1/2), 1.03 eV for P on Si (−), 3.14 eV for Fe on P (3−), 2.29 eV for the Fe vacancy (2−), 2.76 eV for interstitial Fe (2−), 2.78 eV for Fe on P (2−, spin 1/2), 6.10 eV for interstitial Si (4−), 4.76 eV for interstitial P (3−), 1.68 eV for Fe on Si (−, spin 5/2), 5.34 eV for interstitial Si (3−, spin 1/2), 2.08 eV for the P vacancy (−), 2.11 eV for the Si vacancy (−, spin 3/2), 4.44 eV for interstitial P (2−, spin 1/2), 4.81 eV for interstitial Si (2−), 2.42 eV for the Fe vacancy (−, spin 1/2), 2.51 eV for interstitial Fe (−, spin 1/2), 3.08 eV for P on Fe (−), 3.17 eV for Fe on P (−), 4.38 eV for interstitial P (−) and 4.93 eV for interstitial Si (−, spin 1/2). Where a defect costs more at a greater charge, by these energies it never takes that charge with the Fermi level in the gap. Si on P (−) has 1 Fe at 2.30 Å and 3 Si at 2.31 to 2.36 Å, where P had 3 Si at 2.25 to 2.33 Å and 1 Fe at 2.30 Å.", "The Fe vacancy (4+), the Fe vacancy (3+), the Si vacancy (4+), the Si vacancy (3+), the P vacancy (3+), the P vacancy (2+), Fe on Si (4+), Fe on Si (3+), Fe on P (5+), Fe on P (4+), Si on Fe (4+), Si on Fe (3+), Si on P (3+), Si on P (2+), P on Si (3+) and P on Si (2+) are left out, since each doesn't hold that charge here, and takes electrons from the valence band or from distant atoms. The Fe vacancy (4−), the Fe vacancy (3−), interstitial Fe (4−), interstitial Fe (3−), Si on Fe (2−), Si on Fe (−), Si on P (3−), Si on P (2−), P on Fe (3−), P on Fe (2−), P on Si (3−) and P on Si (2−) are left out, since each doesn't hold that charge here, and gives electrons to the conduction band or to distant atoms. Whether a defect holds a charge was tested only in PBEsol or r²SCAN, so a state that is left out might be held with the Fermi level between r²SCAN's band edge and HSE06's. The p-type limit lies beyond r²SCAN's own band edge, so such a state could pin the Fermi level sooner. A hole or an electron in a wide orbital that is made of a band's own states is taken to move with that band's edge from r²SCAN to HSE06. The formation energies above include that change, which is 1.15 eV for the Fe vacancy (2+), 0.57 eV for the Fe vacancy (+, spin 1/2), 2.30 eV for the Si vacancy (2+), 0.57 eV for the Si vacancy (+, spin 1/2), 2.30 eV for interstitial Fe (4+), 1.15 eV for interstitial Si (4+), 0.01 eV for interstitial Si (+, spin 1/2), 0.57 eV for Fe on Si (2+, spin 1), 1.15 eV for Si on P (+), 1.15 eV for P on Fe (3+), 0.57 eV for P on Fe (2+, spin 1/2), 0.02 eV for interstitial Si (4−), 0.01 eV for interstitial Si (3−, spin 1/2) and 0.01 eV for Fe on Si (5−, spin 1/2)."]}, "run_times": {"this_property": ["Our DFT code, r²SCAN single point (9 atoms, 75 k-points): 10 s on 4 vCPUs (Intel Xeon 6975P-C).", "Our DFT code, HSE06 single point with band energies (9 atoms, 120 k-points, bands at 8 k-points): 3.6 min on 16 vCPUs (AMD EPYC).", "Our DFT code, r²SCAN single point with band energies (9 atoms, 150 k-points, bands at 4 k-points): 14 s on 4 vCPUs (Intel Xeon 6975P-C).", "Our DFT code, r²SCAN DFPT Γ-point phonons, permittivity and Born charges with their ground state (9 atoms, 120 k-points, further k-points of its own for the field's response): 60 s on 16 vCPUs (AMD EPYC).", "pydefect, finite-size charge corrections, 377 runs: 1 to 7 s each on 4 vCPUs (AMD EPYC), summing to 17 min.", "Its runs, timed or not, include those on the perfect crystal, and any on an element, but not those behind its hull of competing phases."]}}